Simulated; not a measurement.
{"formula": "BN", "space_group": "P6_3/mmc", "property": "point defect", "of": {"defect": "Sb on B's site"}, "method": {"name": "DD-RSH-CAM supercell at one k-point, with the atoms relaxed from where r²SCAN+rVV10 left them after a search in PBEsol, and corrected for its size, with r²SCAN+rVV10's changes of energy in a larger supercell of 200 atoms", "program": "VASP 6.6.1, with our DFT code for the band gap and the permittivities, and pydefect 0.10.1 for the correction", "known_error": "This sort of defect wasn't checked systematically, but donors' levels deeper than 0.1 eV were 0.4 eV from measured ones on average, and anion vacancies' 0.2 eV; those tests had no larger supercell and no relaxation in the hybrid. This method failed a later check on impurities of many sorts, though it would have passed without the cases in Ge. It missed 6 of 24 measured levels, and we allowed at most a fifth. With each missed one put at a band edge, it was off by 19% of the gap on average, and a guess of mid-gap by 28%. That leaves out 82 more, which it hadn't settled or hadn't been run for. Of the 17 in hosts other than Ge it missed 3, and was off by 14%, against that guess's 25%."}, "notes": ["Charges from +2 to −2 were calculated, in a supercell of 96 atoms whose images lie 9.9 Å apart. There, at one mean-value k-point, away from Γ, VASP relaxed 15 defect structures with PBEsol, and then, with r²SCAN+rVV10, the best at each charge that the defect held. A relaxation stops, often at its first step in the second functional, once it is predicted to gain under 4 meV more in the first or 8 meV in the second, and that gain is counted. One that runs out of steps may have up to 50 meV left. The size correction (after Kumagai and Oba) uses a static permittivity of 3.2 to 6.3 by axis.", "The remaining notes are on the crystal's structure and ground state.", "The gap in r²SCAN+rVV10 is typically 20 to 30% too narrow, by our tests."], "caution": "Some of these results are doubtful; see the notes after them.", "structure": {"cell": {"a": 2.501, "c": 6.526}, "sites": [["B", "2c", "1/3", "2/3", 0.25], ["N", "2d", "1/3", "2/3", 0.75]], "relaxed_in": "r²SCAN+rVV10", "starting_structure": "a measured one from the Crystallography Open Database"}, "values": {"host_band_gap_eV": 6.73, "stable_charges": [2, 1, 0, -2], "transition_levels": [{"charges": "+2/+1", "above_valence_band_eV": 1.19, "below_conduction_band_eV": 5.55}, {"charges": "+1/0", "above_valence_band_eV": 1.35, "below_conduction_band_eV": 5.38}, {"charges": "0/-2", "above_valence_band_eV": 5.65, "below_conduction_band_eV": 1.09}], "capture_of_a_carrier": {"charge_before": 1, "captures": "electron", "zero_phonon_line_eV": 5.38, "relaxation_energy_eV": 0.86, "mean_phonon_energy_meV": 88, "huang_rhys_factor": 9.8, "classical_barrier_to_nonradiative_capture_eV": 5.91, "emission_peak_if_radiative_eV": 4.52, "emission_width_at_300_K_eV": 0.67}}, "ground_state": {"method": "r²SCAN+rVV10", "program": "our DFT code", "energy_above_hull_meV_per_atom": 0, "magnetic_order": "none"}, "notes_on_the_results": {"notes": ["VASP then relaxed the perfect cell and five of the defect's structures in DD-RSH-CAM, on the same lattice but without dispersion forces. The perfect cell's atoms hardly moved. The valence-band top is the perfect cell's highest level, moved by r²SCAN's step from its k-point to the true top, and the gap of 6.7 eV is DD-RSH-CAM's by our DFT code. DD-RSH-CAM's share of exact exchange falls from 100% at short range to 26% at long range, which is the inverse of the crystal's electronic permittivity, and is half way between at 0.3 Å.", "With r²SCAN+rVV10, VASP also relaxed the states that are stable or nearly so in a larger supercell, of 200 atoms whose images lie 12.5 Å apart, and corrected them likewise. That changed their energies by −0.11 eV at +2, −0.05 eV at +1, −0.03 eV at 0, −0.10 eV at −1 and −0.99 eV at −2. DD-RSH-CAM wasn't run in that cell, and its energies at those charges are given the same changes. A still larger cell might move a level by up to as much again, either way.", "As the Fermi level rises through the gap, the defect's charge goes from +2 to +1, then 0, then −2. (+2/+1) lies 1.19 eV above the valence-band top and 5.55 eV below the conduction-band bottom. (+1/0) lies 1.35 eV above the valence-band top and 5.38 eV below the conduction-band bottom. (0/−2) lies 5.65 eV above the valence-band top and 1.09 eV below the conduction-band bottom. It takes more than one electron at once (negative U), and there the charge −1 lies 0.22 eV higher.", "Counting from the valence-band top, the study from r²SCAN+rVV10's energies, in HSE06's gap of 5.5 eV, has (+2/+1) at 0.15 eV; (+1/0) at 0.70 eV; (0/−2) at 4.81 eV. That puts (+2/+1) 5.37 eV, (+1/0) 4.82 eV and (0/−2) 0.70 eV below HSE06's conduction-band bottom.", "At a charge of +2, it has 4 N at 1.86 to 2.08 Å, where B had 3 N at 1.44 Å, and lies 1.0 Å off the site. At a charge of +1, with one unpaired electron and 57% of the atoms' spin on one Sb and one N, it has 3 N at 1.90 Å, where B had 3 N at 1.44 Å, and lies 0.9 Å off the site. At a charge of 0, it has 3 N at 1.95 Å, where B had 3 N at 1.44 Å, and lies 0.8 Å off the site. At a charge of −2, it has 3 N at 1.98 to 2.23 Å and 1 B at 2.36 Å, where B had 3 N at 1.44 Å, and lies 1.2 Å off the site.", "The defect's own relaxation in DD-RSH-CAM gained 0.13 eV at +2, 0.13 eV at +1, 0.09 eV at 0, 0.11 eV at −1 and 0.14 eV at −2.", "At a charge of +1 the defect can capture an electron from the conduction-band bottom, which frees 5.38 eV. The atoms then move, by 2.7 amu^½ Å in mass-weighted distance, and give 0.86 eV to phonons, so the emission peaks at 4.52 eV. Of that relaxation, 0.13 eV is the correction for the cell's size, mostly for the ions' polarisation beyond it. The motion and its forces are only those within the cell. By the forces that set off that motion, the phonons' mean energy is 88 meV, and so the Huang–Rhys factor is 9.8. That makes the band 0.65 eV wide at half its height in the cold, and 0.67 eV at 300 K. The two states' parabolas cross 5.9 eV up, which is the classical barrier to capture without light. Any error in DD-RSH-CAM's gap passes into these energies. Stiff modes rule the phonons' mean energy, so the Huang–Rhys factor is a lower bound. This hybrid's light wasn't checked against measurement.", "At a charge of −2 the larger supercell changed the energy by far more than is usual, so the two cells may have relaxed to different structures, and the energies and levels there are less sure. Only the nearest neighbours are listed, so longer bonds may be left out.", "The charge +1 is stable by only 0.08 eV, which is within this method's error, so it may not be stable at all.", "The functionals r²SCAN+rVV10, HSE06 and DD-RSH-CAM agree that this defect can turn positive (a donor level) or negative (an acceptor level), and that it is stable at a charge of +2, +1, 0 and −2. A level counts here however deep it is, and needn't dope the crystal. Of the levels that can be compared, (+2/+1) differs most: r²SCAN+rVV10, HSE06 and DD-RSH-CAM put it 3%, 7% and 18% of the way up their gaps, and differ by 15% of the gap. These results aren't independent: each hybrid starts from r²SCAN+rVV10's structures and spins and tries no other charge, and r²SCAN+rVV10 takes HSE06's band edges.", "Across a series of dopants on B's site in this crystal, r²SCAN+rVV10, HSE06 and DD-RSH-CAM mostly agree on the trend of the levels that all three give as values. Among 12 dopants, 66 pairs of those levels have the same charges and lie at least 5% of the gap apart in some functional, and all three put 54 of these pairs in the same order. That leaves out any level that one of them doesn't settle, on which they may agree less. On whether a dopant can turn positive, negative, both or neither anywhere in the gap, they agree for 9 of the 9 whose stable charges all three give."]}, "run_times": {"this_property": ["Our DFT code, r²SCAN DFPT permittivity and Born charges with their ground state (4 atoms, 324 k-points, further k-points of its own for the field's response): 16 s on 4 vCPUs (Intel Xeon).", "Our DFT code, RPA@r²SCAN dielectric matrix at one q-point with its ground state (4 atoms, 18 k-points, 317 empty bands, 150 eV screening cutoff): 2 s on 4 vCPUs (AMD EPYC).", "Our DFT code, DD-RSH-CAM single point (4 atoms, 192 k-points): 3 s on 16 vCPUs (AMD EPYC).", "Our DFT code, DD-RSH-CAM's screened stand-in single point with band energies (4 atoms, 192 k-points, bands at 6 k-points): 11 s on 16 vCPUs (AMD EPYC).", "Our DFT code, r²SCAN single point, 2 runs (4 atoms): 3 s (324 k-points) and 7 s (1,350 k-points) on 4 vCPUs.", "Our DFT code, r²SCAN single point with band energies, 4 runs (4 atoms): from 2 s (720 k-points, bands at 4 k-points) to 4 s (324 k-points, bands at 140 k-points) on 4 vCPUs, summing to 12 s.", "Our DFT code, HSE06 single point with band energies (4 atoms, 192 k-points, bands at 6 k-points): 12 s on 16 vCPUs (AMD EPYC).", "Our DFT code, r²SCAN DFPT Γ-point phonons, permittivity and Born charges with their ground state (4 atoms, 324 k-points, further k-points of its own for the field's response): 8 s on 4 vCPUs (Intel Xeon 6975P-C).", "pydefect, finite-size charge corrections, 25 runs: 2 to 4 s each on 4 vCPUs (AMD EPYC), summing to 59 s.", "Its runs, timed or not, include those on the perfect crystal, and the semilocal search for the defect's structures."]}}